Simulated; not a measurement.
{"fragment": "HCOOH", "formula": "CH2O2", "covered_by": "(EtCp)*, 3 in the cell, or 1.9 a nm²", "abbreviations": {"EtCp": "ethylcyclopentadienyl, C7H9"}, "face": "Rh(111)", "about": "Part of a network of reactions for the thermal atomic layer deposition of Rh on itself. The slab was cut from the crystal at rev-vdW-DF2's lattice (a = 3.811 Å), and is 6.6 Å thick, with its lowest 50% of atoms held. In rev-vdW-DF2's tests of this slab with Cl, CO and an adatom, a finer k-mesh than the energies' moved an energy of adsorption by up to 0.01 eV (0.6%), a wider cell (where the site was the same) by 0.04 eV (2.1%), and more held layers by 0.06 eV (3.0%), where the percentages are of those energies' mean size. The clean slab has no moment in rev-vdW-DF2, but r²SCAN+rVV10 has a magnetic state that is 3 meV an atom lower, which isn't used.", "method": "Plane-wave PAW DFT in our DFT code. rev-vdW-DF2 made the structures and vibrations, from starts that learned potentials proposed, and r²SCAN+rVV10, optB88-vdW and RPBE are single points on those structures. optB88-vdW is close kin to rev-vdW-DF2, so their agreement shows little. RPBE has no dispersion, so it binds large fragments too weakly, to the slab and to each other. A star marks what is adsorbed. Energies are electronic, with no zero-point energy unless they say so. PET-MAD ran with D3 dispersion. The slab is Rh100, with its lowest 50 atoms held, in a cell of 1.57 nm² by 25 Å, with a dipole correction. Its k-mesh is 2×2 shifted for structures and 3×3 for energies, which are extrapolated from a Gaussian smearing of 0.2 eV. Each energy had a search for lower electronic states. rev-vdW-DF2's also tested for a magnet, and the other methods have spin only where it found one. In a bond or a structure the slab's atoms are marked (s) and the layer's (l), and z is from the slab's highest atom under the layer alone. Atoms count as bonded within 1.22 times the sum of their covalent radii plus 0.1 Å, and hollows of different stacking aren't told apart. Wavenumbers are with the slab held still, so by the reduced mass the stretch of a bond to one of its atoms is too low, by up to about half where that atom is much the lighter. The layer is held still too, so the stretch of a heavy atom's bond to one of its light atoms can be several times too low. The layer's copies are spectators, and whatever the equation names is added to them. Every structure has that same count, which stay whole on the slab but are arranged anew, and its energy is taken against the layer alone, as its own search arranged it, which needn't be the lowest way. What is added can squeeze the spectators into the rest of a small cell, which can cost more than on a wide face at this coverage. Only a metal atom that is added, bare or in a complex, may bond to spectators, and not if one of its ligands is their like. Any other bond to one counts as another species, and so as another step. Whether such a layer would form, or last at a process's temperature, isn't tested here.", "the_layer_alone_in_rev-vdW-DF2": {"copies_by_their_bonds": {"C to 1 Rh (×5)": 3}}, "known_errors": ["Against 9 binding energies of H, O and small molecules on Ru, Rh and Ir, derived from measurements, the mean absolute error was 0.33 eV (29% of the mean size) in rev-vdW-DF2, 0.49 (43%) in r²SCAN+rVV10, 0.33 (29%) in optB88-vdW and 0.29 (25%) in RPBE. In rev-vdW-DF2, all of them were too strong. RPBE's error is mostly that of NH₃ and two alkanes, which it binds too weakly or not at all. In rev-vdW-DF2, 7 differences between them of over 0.2 eV (0.61 on average) were 25% off, and 100% had the right sign. So rev-vdW-DF2 missed our pass mark (0.2 eV and 25%, with differences under 50% off and 85% right in sign). Trends between faces are barely tested. No measured case had a halogen, a precursor or a large ligand, or was on Mo or a compound.", "That check is of clean faces. Among spectators only two values were checked, water's binding among O on Ru and CO's barrier to burning among O on Rh (with 0.44 of a layer, against the measured 0.5), and the mean absolute error was 0.18 eV (20% of the mean size) in rev-vdW-DF2, 0.33 (37%) in r²SCAN+rVV10, 0.18 (21%) in optB88-vdW and 0.27 (30%) in RPBE. These are too few for a pass.", "A lower arrangement may exist. A fragment that is no step's reactant has seldom had such a start.", "Of 161 random states and tops on covered faces, a search twice as long from another seed found one lower by over 0.1 eV for 29 (18%), by 1.12 eV at most, and only a higher one for 25. It found one for 1 of the 2 that had none.", "In 14 random cases with no spin in the narrower cells, VASP's r²SCAN+rVV10 gave the saddles' heights over their two ends within 0.008 eV of this program's on average (1.0% of their mean size), and 0.04 eV at worst."], "search": "The learned potential PET-MAD relaxed 73 starts, and then 32 changes to the lowest. Some were set aside, as it broke up (3 starts). Another learned potential relaxed the lowest again. DFT relaxed 4 of the proposed structures.", "reaction": "HCOOH(g) → HCOOH*", "its_energy_eV": {"covered": {"rev-vdW-DF2": -0.64, "r²SCAN+rVV10": -0.83, "optB88-vdW": -0.71, "RPBE": 0.28, "range": "1.11 eV, 180% of their mean size (0.19 eV without RPBE)", "signs": "differ, but only by RPBE's"}, "clean": {"rev-vdW-DF2": -0.74, "r²SCAN+rVV10": -0.93, "optB88-vdW": -0.77, "RPBE": -0.09}}, "rise_from_the_clean_face_eV": {"rev-vdW-DF2": 0.1, "r²SCAN+rVV10": 0.1, "optB88-vdW": 0.06, "RPBE": 0.36, "range": "0.30 eV, 194% of their mean size (0.04 eV without RPBE)", "signs": "agree"}, "in_rev-vdW-DF2": {"bonded": "O to 1 Rh", "bonded_on_the_clean_face": "O to 1 Rh", "bonds_to_the_slab_Å": {"O1–Rh(s)": [2.23]}, "own_bonds_Å": {"O1–C2": 1.23, "C2–H3": 1.11, "C2–O4": 1.31, "O4–H5": 1.05}, "bader_charge_e": -0.11, "bader_charges_e": {"O1": -1.12, "C2": 1.56, "H3": 0.07, "O4": -1.11, "H5": 0.49}, "work_function_eV": {"the_layer_alone": 3.77, "with_it": 3.63}, "wavenumbers_cm-1": "83 102 116 147 211 259 666 708 960 1155 1272 1345 1594 2303 2950", "to_the_nearest_spectators_Å": ["O1–H(l) 2.37", "O4–H(l) 2.47", "O4–H(l) 2.75"], "structure_Å": "O1 0.00 0.00 2.08; C2 -0.08 -0.90 2.92; H3 -0.01 -0.68 4.00; O4 -0.27 -2.18 2.68; H5 -0.32 -2.33 1.64; Rh(s) -0.13 -0.11 -0.14; H(l) -2.05 1.18 2.24; H(l) 1.48 -3.91 2.44; H(l) -1.35 -4.67 2.29"}, "notes": ["Some of the clean face's values are from a cell of another width."], "doubts": ["Some of these results are doubtful; see the notes after them."], "notes_on_the_results": {"doubts": ["In rev-vdW-DF2 1 of 5 starts of HCOOH* on the clean face didn't stay as they were. The lowest of those became COOH* + H*, 0.43 eV below the given state, which may be short-lived."]}, "run_times": ["a search for a fragment's layers with the learned potential PET-MAD (196 atoms): 5,414 s on 16 vCPUs (AMD EPYC).", "anneals by molecular dynamics, and relaxations with a learned potential, and not DFT (148 atoms): 151 s on one shared H100.", "relaxations with a learned potential, and not DFT, 2 runs (148 to 153 atoms): 1 to 2 s each on one shared H100.", "rev-vdW-DF2 relaxation of a slab in our DFT code, 8 runs (148 to 153 atoms): 212 to 820 s each on 16 vCPUs (AMD EPYC, Intel Xeon).", "rev-vdW-DF2 single point on a slab in our DFT code, with a search for lower electronic states, 4 runs (148 to 153 atoms): 108 to 1,848 s each on 16 vCPUs (AMD EPYC, Intel Xeon).", "a search for a fragment's poses with the learned potential PET-MAD (105 atoms): 525 s on 16 vCPUs (AMD EPYC).", "a search for a fragment's poses among spectators with the learned potential PET-MAD (153 atoms): 997 s on 16 vCPUs (Intel Xeon).", "r²SCAN+rVV10 single point on a slab in our DFT code, with a search for lower electronic states, 2 runs (148 to 153 atoms): 442 to 562 s each on 16 vCPUs (AMD EPYC).", "optB88-vdW single point on a slab in our DFT code, with a search for lower electronic states, 2 runs (148 to 153 atoms): 185 to 430 s each on 16 vCPUs (AMD EPYC, Intel Xeon).", "RPBE single point on a slab in our DFT code, with a search for lower electronic states, 2 runs (148 to 153 atoms): 129 to 149 s each on 16 vCPUs (AMD EPYC, Intel Xeon).", "rev-vdW-DF2 force constants of an adsorbate by finite differences in our DFT code (153 atoms): 1,239 s on 16 vCPUs (Intel Xeon)."]}